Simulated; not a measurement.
{"formula": "Tl2Cu3PdF12", "space_group": "C2", "property": "relaxed structure and formation energy", "method": {"name": "r²SCAN+U (U = 3 eV on Cu)", "program": "our DFT code", "known_error": "On oxides, oxysalts and halides of mono- and divalent Cu in our tests, each left out of the fit of its elements' energies, it missed measured formation enthalpies by 0.02 eV per atom on average. Its competing phases and elements may have used any of our builds. Put on one zero, their energies agreed within 0.13 meV per atom in nine of ten, but about one magnetic run in fifty ended in another state."}, "notes": ["A learned potential took the relaxation's first steps, and DFT finished it. No distortion of lower symmetry was looked for, except any that an order of spins or orbitals brings, so the crystal may be unstable against one.", "The values with spin–orbit coupling rest on a further run, with no atom moved and the spins started along c. All the others leave it out. In our tests on six compounds, our DFT code and VASP differed by 0.01 eV per atom on average in the coupling's effect on the formation energy.", "The hull is built from a list of measured and predicted phases of these elements, in the same method. Most of those were relaxed by a learned potential and then loosely by DFT, which in a few left the potential's cell as it was.", "The energies of the metals with a U, and of O₂, F₂ and Cl₂, each have a shift that is fitted to measured formation enthalpies.", "A label such as Cu1 counts that element's sites, in the structure's order.", "The crystal's structure is within 0.1 Å of space group C2/m.", "Our list of phases has no other structure of this formula, so none was compared.", "Its gap is called direct or indirect in the zone of the magnetic cell, which is twice as large as the crystal's primitive cell and folds its bands.", "In our tests on five chlorides and bromides, the gap in r²SCAN with a U was up to 1.5 eV too narrow. We have tested no fluoride, whose gap may be several eV too narrow.", "r²SCAN+U can choose the wrong magnetic order, or give one to a crystal that really has none.", "Where Cu is beyond divalent, the gap and the moments can be false: r²SCAN with a U gave both to LaCuO₃, whose films are paramagnetic metals (Wang et al., arXiv:2504.07369, 2025)."], "caution": "Some of these results are doubtful; see the notes after them.", "structure": {"cell": {"a": 12.101, "b": 7.1, "c": 7.751, "beta": 121.89}, "sites": [["Tl", "4c", 0.1383, 0, 0.3049], ["Cu", "2a", 0, 0.501, 0], ["Cu", "4c", 0.2497, 0.2521, 0.0003], ["Pd", "2b", 0, 0.5018, 0.5], ["F", "4c", 0.0734, 0.5019, 0.3328], ["F", "4c", 0.1243, 0.6954, 0.0678], ["F", "4c", 0.1247, 0.3055, 0.0721], ["F", "4c", 0.1253, 0.3113, 0.6621], ["F", "4c", 0.1251, 0.6923, 0.6617], ["F", "4c", 0.1829, 0.0017, 0.9542]], "relaxed_in": "r²SCAN+U (U = 3 eV on Cu)", "before_relaxation": {"source": "a calculated one from the Alexandria database", "space_group": "R-3m", "cell": {"a": 7.101, "c": 19.765}, "sites": [["Tl", "6c", 0, 0, 0.3908], ["Cu", "9d", 0.5, 0, 0.5], ["Pd", "3a", 0, 0, 0], ["F", "18h", 0.133, 0.867, 0.9442], ["F", "18h", 0.1341, 0.8659, 0.1885]]}}, "values": {"formation_energy_eV_per_atom": -1.832, "energy_above_hull_meV_per_atom": 28, "band_gap_eV": 2.34, "gap_is_direct": false, "least_direct_gap_eV": 2.36, "density_g_per_cm3": 5.49, "volume_Å3_per_atom": 15.71, "magnetic_order": "antiferromagnetic", "kind_of_order_is_decided_in_this_method": true, "net_moment_μB_per_formula_unit": 0.0, "formation_energy_with_spin_orbit_eV_per_atom": -1.81, "band_gap_with_spin_orbit_eV": 2.34, "dimensions_of_bonding": 3, "is_polar": false, "nearest_neighbours_Å": {"Cu–F": 1.9, "Pd–F": 1.92, "Tl–F": 2.77}, "neighbours": {"Tl": "7 F at 2.77 to 3.30 Å [6 more F at 3.59 to 3.68 Å]", "Cu1 and Cu2": "6 F (4 at 1.90 to 1.91 and 2 at 2.24 to 2.27 Å) [CuF₆ octahedron, uneven bonds, angles 81 to 99°]", "Pd": "6 F at 1.92 Å [PdF₆ octahedron]", "F1, F4 and F5": "1 Pd at 1.92 Å, 1 Cu at 2.24 to 2.27 Å (Pd–F–Cu 134 to 137°) and 1 Tl at 3.04 to 3.12 Å", "F2 and F3": "2 Cu at 1.90 Å (133 to 135° apart) and 1 Tl at 2.77 to 2.78 Å", "F6": "2 Cu at 1.90 and 1.91 Å (137° apart) and 2 Tl at 3.04 and 3.30 Å"}, "shortest_distances_of_other_pairs_Å": {"Cu–Cu": 3.5, "Tl–Cu": 3.73, "Tl–Pd": 3.8, "Cu–Pd": 3.86}, "lowest_mixture_of_other_formulas": [{"formula": "CuF2", "space_group": "P2_1/c", "share_of_atoms": 0.5, "formation_energy_eV_per_atom": -1.878, "structure_is_from": "the Materials Project"}, {"formula": "Tl2F5", "space_group": "P6_3mc", "share_of_atoms": 0.259, "formation_energy_eV_per_atom": -2.04, "structure_is_by_analogy": true}, {"formula": "TlPdF3", "space_group": "Pm-3m", "share_of_atoms": 0.185, "formation_energy_eV_per_atom": -1.69, "structure_is_from": "the Materials Project"}, {"formula": "PdF2", "space_group": "Pa-3", "share_of_atoms": 0.056, "formation_energy_eV_per_atom": -1.426, "structure_is_from": "the Materials Project"}], "energy_above_that_mixture_meV_per_atom": 28}, "notes_on_the_results": {"notes": ["The crystal's relaxation began in space group R-3m with 18 atoms in the primitive cell, and didn't keep that symmetry.", "Through its 7 F, Tl shares faces with 2 Cu and 1 Pd, an edge with 1 Tl, and corners with 5 Cu. Through its 6 F, Cu1 shares corners with 6 Tl, 4 Cu (Cu–F–Cu 133 to 135°) and 2 Pd. Through its 6 F, Cu2 shares faces with 2 Tl, and corners with 2 Tl, 4 Cu (Cu–F–Cu 133 to 137°) and 2 Pd. Through its 6 F, Pd shares faces with 2 Tl, and corners with 6 Cu.", "The formation energy is relative to hcp Tl, Cu's fitted energy, fcc Pd (ferromagnetic in r²SCAN, unlike the real metal; the moments lower that metal by about 10 meV per Pd atom) and F₂'s fitted energy.", "The PdF₂ in the mixture lies 2 meV per atom below its usual form, which is in space group P4_2/mnm (COD 2310524).", "Occupations of the d shells' natural orbitals, out of 1 for each spin, with U = 3 eV on Cu: Cu1, majority 1.00 × 2, 0.99 × 2, 0.98 and minority 1.00 × 2, 0.99, 0.98, 0.21; Cu2, majority 1.00 × 2, 0.99 × 2, 0.98 and minority 1.00 × 2, 0.99, 0.98, 0.22.", "The electrons with a U may settle in several states, and this is the lowest that a search found in this cell."]}, "run_times": {"relaxation_and_ground_state": ["The learned potential PET-MAD, first guess at the structure, which DFT may not use (18 atoms): 13 s on 4 vCPUs (AMD EPYC).", "Our DFT code, r²SCAN+U single point, 8 runs (18 atoms): from 16 s (50 k-points, light settings) to 40 s (50 k-points, spin-polarised, light settings) on 4 vCPUs (Intel Xeon), summing to 3.9 min.", "Our DFT code, r²SCAN+U single point, 6 runs (36 atoms, spin-polarised, light settings): from 7 s (25 k-points) to 25 s (32 k-points) on 16 vCPUs, summing to 1.8 min.", "Our DFT code, r²SCAN+U search for the lowest filling of the orbitals, 3 runs (spin-polarised, light settings): from 23 s (18 atoms, 2×2×2 k-mesh) to 51 s (36 atoms, 4 k-points) on 4 vCPUs (Intel Xeon), summing to 2.0 min.", "Our DFT code, r²SCAN+U relaxation, 7 runs (spin-polarised): from 21 s (18 atoms, 200 k-points, 2 steps) to 2.3 min (36 atoms, 100 k-points, 2 steps) on 16 vCPUs (Intel Xeon), summing to 7.0 min.", "Our DFT code, r²SCAN+U single point with band energies, 4 runs (36 atoms, spin-polarised): from 13 s (12 k-points, bands at 13 k-points) to 1.9 min (100 k-points, bands at 20 k-points) on 16 vCPUs, summing to 4.7 min.", "Our DFT code, r²SCAN+U+SOC single point with band energies (36 atoms, 12 k-points, bands at 13 k-points): 91 s on 16 vCPUs (Intel Xeon).", "Together these used 4.4 vCPU-hours."]}}